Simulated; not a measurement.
{"series": "N (between the sites) paired with another guest in RuAl", "what_changes": "the other guest", "about": "These values are gathered from the members' own records, and the series may have further members that aren't given here. A pair of members is compared in the methods that have both. The methods disagree on it if two put it in opposite orders, each by more than any stated margin, and it's otherwise too close to tell if one is within that margin. Signs are counted likewise. A percentage is null where the mean size is within the margin. Agreement between methods doesn't show that they're right.", "quantities": [{"quantity": "the greatest binding energy among the forms calculated, positive where the two attract, in eV", "methods_and_checks": ["Plane-wave PAW DFT in VASP 6.6.1, at 0 K and with no zero-point energy, in one periodic supercell of the ideal crystal. The learned potential PET-MAD proposed starts, and r²SCAN relaxed them. PBEsol and RPBE are single points on those structures, scaled to each one's own volume, and might themselves prefer others. All three share r²SCAN's corrections for a denser k-mesh and for elastic images. Against five measured pairs of substitutional metals in Cu and Ag, r²SCAN's mean error is 0.03 eV (29%), and it missed our mark on their differences, so close members may be out of order. It binds six measured pairs with interstitial guests in Nb and Ta 8 to 80% too weakly, which met our mark for two interstitials, and missed it for an interstitial with a substitutional guest. Compounds haven't been checked. In three tests in Al and Cu, a larger cell moved r²SCAN's values by 0.001 to 0.08 eV (2 to 60%)."], "members": [{"member": "C (between the sites)", "note": "r²SCAN's are 4.21 Å apart.", "r²SCAN": 0.0, "PBEsol": 0.0, "RPBE": 0.012}, {"member": "Cu (in place of Ru)", "note": "r²SCAN's are 4.69 Å apart.", "r²SCAN": -0.07, "PBEsol": -0.067, "RPBE": -0.062}, {"member": "N (between the sites)", "note": "r²SCAN's are 4.24 Å apart.", "r²SCAN": -0.054, "PBEsol": -0.047, "RPBE": -0.047}, {"member": "O (between the sites)", "note": "r²SCAN's are 4.22 Å apart. Its own record lists doubts.", "r²SCAN": -0.086, "PBEsol": -0.094, "RPBE": -0.088}, {"member": "Ti (in place of Al)", "note": "r²SCAN's are 1.88 Å apart.", "r²SCAN": 0.36, "PBEsol": 0.447, "RPBE": 0.398}], "agreement": {"margin": 0.02, "all methods": {"on_each_member's_sign": {"agree": 4, "disagree": 0, "too_close_to_tell": 1}, "on_each_pair's_order": {"agree": 8, "disagree": 0, "too_close_to_tell": 2}}, "PBEsol against r²SCAN": {"on_each_member's_sign": {"agree": 4, "disagree": 0, "too_close_to_tell": 1}, "on_each_pair's_order": {"agree": 8, "disagree": 0, "too_close_to_tell": 2}, "mean_difference": 0.0178, "mean_absolute_difference_as_percent_of_the_mean_size": 18.4, "mean_absolute_difference_in_changes_between_members_as_percent_of_their_mean_size": 20.5}, "RPBE against r²SCAN": {"on_each_member's_sign": {"agree": 4, "disagree": 0, "too_close_to_tell": 1}, "on_each_pair's_order": {"agree": 8, "disagree": 0, "too_close_to_tell": 2}, "mean_difference": 0.0126, "mean_absolute_difference_as_percent_of_the_mean_size": 11.8, "mean_absolute_difference_in_changes_between_members_as_percent_of_their_mean_size": 8.8}}}, {"quantity": "the binding energy of the closest form calculated (r²SCAN's lowest of any within 0.15 Å of the least distance), positive where the two attract, in eV", "methods_and_checks": ["Plane-wave PAW DFT in VASP 6.6.1, at 0 K and with no zero-point energy, in one periodic supercell of the ideal crystal. The learned potential PET-MAD proposed starts, and r²SCAN relaxed them. PBEsol and RPBE are single points on those structures, scaled to each one's own volume, and might themselves prefer others. All three share r²SCAN's corrections for a denser k-mesh and for elastic images. Against five measured pairs of substitutional metals in Cu and Ag, r²SCAN's mean error is 0.03 eV (29%), and it missed our mark on their differences, so close members may be out of order. It binds six measured pairs with interstitial guests in Nb and Ta 8 to 80% too weakly, which met our mark for two interstitials, and missed it for an interstitial with a substitutional guest. Compounds haven't been checked. In three tests in Al and Cu, a larger cell moved r²SCAN's values by 0.001 to 0.08 eV (2 to 60%)."], "members": [{"member": "C (between the sites)", "note": "r²SCAN's are 2.38 Å apart.", "r²SCAN": -0.884, "PBEsol": -0.858, "RPBE": -0.813}, {"member": "Cu (in place of Ru)", "note": "r²SCAN's are 2.18 Å apart.", "r²SCAN": -0.243, "PBEsol": -0.253, "RPBE": -0.204}, {"member": "N (between the sites)", "note": "r²SCAN's are 2.43 Å apart.", "r²SCAN": -0.67, "PBEsol": -0.68, "RPBE": -0.628}, {"member": "O (between the sites)", "note": "r²SCAN's are 2.42 Å apart. Its own record lists doubts.", "r²SCAN": -0.439, "PBEsol": -0.436, "RPBE": -0.38}, {"member": "Ti (in place of Al)", "note": "r²SCAN's are 1.88 Å apart.", "r²SCAN": 0.36, "PBEsol": 0.447, "RPBE": 0.398}], "agreement": {"margin": 0.02, "all methods": {"on_each_member's_sign": {"agree": 5, "disagree": 0}, "on_each_pair's_order": {"agree": 10, "disagree": 0}}, "PBEsol against r²SCAN": {"on_each_member's_sign": {"agree": 5, "disagree": 0}, "on_each_pair's_order": {"agree": 10, "disagree": 0}, "mean_difference": 0.0192, "mean_absolute_difference_as_percent_of_the_mean_size": 5.2, "mean_absolute_difference_in_changes_between_members_as_percent_of_their_mean_size": 7.9}, "RPBE against r²SCAN": {"on_each_member's_sign": {"agree": 5, "disagree": 0}, "on_each_pair's_order": {"agree": 10, "disagree": 0}, "mean_difference": 0.0498, "mean_absolute_difference_as_percent_of_the_mean_size": 9.6, "mean_absolute_difference_in_changes_between_members_as_percent_of_their_mean_size": 3.0}}}]}